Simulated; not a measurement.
{"formula": "Li2CdZnP2", "space_group": "R3m", "property": "refractive index and optical absorption", "method": {"name": "r²SCAN by independent particles, moved to HSE06's gap, without excitons, local fields, phonons or spin–orbit coupling", "program": "dft", "known_error": "In our tests on 54 crystals with direct gaps over 1.2 eV, it missed the refractive index measured below the gap by 3% on average, while Abbe numbers were about a quarter too high, and absorption near the edge was often only half the measured."}, "notes": ["The onsets share the error of HSE06's gap. In our tests on 150 semiconductors to which it gave 1 to 4 eV, HSE06 missed the measured gap by 0.3 eV on average, and was up to about 1 eV too narrow in ionic ones.", "The remaining notes are on the crystal's structure and ground state.", "The gap in r²SCAN is typically 20 to 30% too narrow, by our tests."], "caution": "Some of these results are doubtful; see the notes after them.", "structure": {"cell": {"a": 4.172, "c": 20.504}, "sites": [["Li", "3a", 0, 0, 0], ["Li", "3a", 0, 0, 0.4971], ["Cd", "3a", 0, 0, 0.2483], ["Zn", "3a", 0, 0, 0.7484], ["P", "3a", 0, 0, 0.3766], ["P", "3a", 0, 0, 0.8677]], "relaxed_in": "r²SCAN", "starting_structure": "a calculated one from the Materials Project"}, "values": {"refractive_index_at_long_wavelengths": 2.94, "electronic_permittivity": 8.63, "refractive_index_at_589_nm": 3.35, "refractive_index_at_589_nm_by_polarisation": {"across c": 3.33, "along c": 3.4}, "birefringence_at_long_wavelengths": 0.033, "birefringence_at_589_nm": 0.077, "abbe_number": null, "onset_of_direct_absorption_at_1_per_μm_eV": 1.87, "onset_above_band_gap_eV": 0.06, "onset_of_direct_absorption_at_10_per_μm_eV": 2.77, "direct_absorption_at_589_nm_per_μm": 3.1, "efficiency_of_an_ideal_solar_cell_0.5_μm_thick_by_direct_absorption_percent": 24.4}, "ground_state": {"method": "r²SCAN", "program": "dft", "energy_above_hull_meV_per_atom": 17, "magnetic_order": "none"}, "notes_on_the_results": {"notes": ["Every transition is moved up by 0.37 eV, which makes the least direct gap 1.81 eV, as in HSE06. That is also its band gap.", "The transition across r²SCAN's least direct gap, at Γ, is allowed: its Kane energy 2|p|²/m is 5.66 eV, as a mean over polarisations (8.5 across c and 0.00 along c). That is summed over the 2 transitions within about 0.03 eV of the lowest. Another strong transition lies only 0.06 eV higher, and isn't counted.", "The polarisations' onsets lie close together: their spread, from where one reaches 1 per μm to where all do, is 0.05 eV.", "Up to 9 eV, the mean ε₂, smoothed by 0.1 eV, has a peak of 26 at 4.9 eV.", "Light of 589 nm lies above the direct gap, so the index there is the real part of a complex one, which we haven't tested and which can change fast with the wavelength. The mean index rises by 0.1782 from 656 to 486 nm, for an Abbe number of 13.2, which doesn't count, since the crystal absorbs at or near those wavelengths.", "Sunlight (AM1.5G) offers 19.5 mA/cm² above the band gap of 1.81 eV, of which a film 500 nm thick on a mirror, with no reflection at its front, absorbs 17.6. With only the radiative loss of a perfect absorber with that gap, a film's efficiency would be 24.4%."]}, "run_times": {"this_property": ["HSE06 single point with band energies (6 atoms, 196 k-points, bands at 1 k-point): 21 s on 16 vCPUs (Intel Xeon).", "r²SCAN single point with independent-particle optics (6 atoms, 196 k-points, 46 bands, k·p interpolation between the k-points): 30 s on 4 vCPUs (Intel Xeon).", "r²SCAN single point with independent-particle optics (6 atoms, 196 k-points, 1 k-point for the optics, 9 empty bands): 15 s on 4 vCPUs (Intel Xeon).", "Together these used 8.6 vCPU-minutes."]}}